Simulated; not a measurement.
{"step": "Ga• + H₂O → Ga–OH + H", "site": "a dangling bond on Ga, backed by three N", "place": "0.7 Å into the GaN from interface 1, the Ga face, (0001), of GaN under SiO₂", "stack": "SiO₂ on the polar faces of GaN", "series": ["a molecule that passivates one dangling bond and frees an H atom (at H156, a dangling bond on Ga, backed by three N) in a stack of SiO₂ on the polar faces of GaN, by the molecule", "the step X• + H₂O → X–OH + H (X is the site's own atom), at the dangling bonds in a stack of SiO₂ on the polar faces of GaN"], "model": "The clean cell has 266 atoms and is 11.5 × 11.5 Å in the plane. It repeats 12 Å of GaN and 13 Å of amorphous SiO₂, with no vacuum. In the plane the GaN has r²SCAN's lattice constant (a = 3.184 Å). The film is one small, fully bonded network of about 2.3 g/cm³, which stands in for the glass. Interface 1 has 12 Ga–O bonds to the film. Interface 2 has seven N–Si and four N–Ga bonds to the film, with four Ga atoms in the film beside it. Both faces' bonding was chosen by counting electrons, to fill every bond and to offset the crystal's polarisation. The cell has one threefold Ga atom and three threefold O atoms. The cell is one of 48 networks that were annealed by switching bonds under a model of springs, with six H atoms on chosen sorts of site. The learned potential PET-MAD relaxed the lowest, and r²SCAN chose among eight for a low energy, a clean gap, a small field in the channel and a usual density. The cell was aged until 47 anneals and pushes with PET-MAD proposed nothing that r²SCAN put 0.01 eV lower. r²SCAN then relaxed its atoms and its period. A real interface has many local structures, and this is only one.", "method": "Plane-wave PAW DFT in our DFT code, with waves that fade out about a cutoff of 510 eV and end at 561, the one k-point (¼, ¼, ¼) and 0.01 eV of Gaussian smearing. A model of springs sketched routes for this step, with its possible partners and the sides from which they meet. A learned potential followed those, and proposed 4 routes. The meta-GGA r²SCAN took a single point at each one's top, and relaxed the ends of each, with all atoms free in a fixed lattice. It ran a climbing-image nudged elastic band of five inner images on 3 of them, and the one with about the lowest top is given, with a preference for the named bonds and for low ends. The screened hybrid HSE06 then relaxed that route's ends and band again. The values in the double range-separated hybrid HISS and the long-range corrected hybrid LC-ωPBE are single points on HSE06's structures. The values in r²SCAN+rVV10 and the GGA RPBE are single points on r²SCAN's structures. The periodic images of each stage's fitted dipole are removed by this study's own model of layered dielectrics. Every functional's start, top and end were solved with a search for lower electronic states. This is one step at one site of one model, and another mechanism can be lower. The energies have no vibrations, tunnelling or temperature.", "known_errors": "Against 10 measured activation energies of H₂'s reaction with dangling bonds and of the H's loss, with zero-point terms, HSE06 was 0.35 eV off on average (16% of their size). That missed our marks, but beat predicting no change between like cases. The others' mean misses were: HISS 0.36 eV (17%), r²SCAN 0.39 eV (18%). At the Si and Ge of a channel, its barriers counted from H₂ in the gas were on average 0.33 eV too low (21%), and its energies to free an H atom 0.48 eV too high (18%). Some of the measured barriers count from H₂ dissolved in the oxide, which could move that first error by 0.1 eV (6%) either way. Those are all in Si, SiGe, SiC or SiO₂, and no other material's, passivant's or step's energy was checked. In 162 cases drawn at random, a wider search from another seed found a top over 0.1 eV lower in r²SCAN for 11, by up to 1.05 eV (65% of its barrier). In 124 cases, VASP's r²SCAN barrier on the same structures differed by 0.01 eV on average (0.9%). A site alone was relaxed once from the clean stack's structure, with no search for lower forms. ", "notes": ["In HSE06 and r²SCAN the H that is given off ends bonded to H155, and not as a free atom.", "In HSE06 the program warned that an end may lie above its minimum, which would make the barrier from it too low.", "In HSE06 and r²SCAN an atom over 5 Å away moves by over 0.4 Å between the ends, so the energies may include a change in the stack itself.", "In HSE06, HISS, r²SCAN, r²SCAN+rVV10 and RPBE the end has an electron in the stack's own bands, or on atoms further from the site. Its energy then may depend on this thin cell, so no barrier or reaction energy uses it.", "In LC-ωPBE the end has spin or a change of bonds elsewhere in the stack. Its energy then depends on this thin cell, so no barrier or reaction energy uses it."], "conventions": "The reaction energy is the end's less the start's. Each is this route's own local minimum, with the reactants or the products side by side, and their lowest form can lie well under it. Atoms keep their numbers in the clean stack, but for added ones and the site's own H, which follow those, and z runs across the layers. Each near atom is given in one periodic image, so a bond may cross the cell's edge. An IAO charge is an atom's charge in our DFT code's intrinsic atomic orbitals.", "bonds_in_HSE06": {"broken": ["Ga141–H155", "O267–H269"], "formed": ["Ga136–O153", "Ga137–O267", "Ga138–O267", "H155–H269"]}, "barrier_eV": {"HSE06": 1.78, "HISS": 1.87, "LC-ωPBE": 1.83, "r²SCAN": 1.56, "r²SCAN+rVV10": 1.55, "RPBE": 1.59}, "eV over the neutral dangling bond alone and H₂O in the gas": {"start": {"HSE06": -1.21, "HISS": -1.38, "LC-ωPBE": -1.36, "r²SCAN": -1.43, "r²SCAN+rVV10": -1.65, "RPBE": -0.65}, "top": {"HSE06": 0.57, "HISS": 0.5, "LC-ωPBE": 0.47, "r²SCAN": 0.14, "r²SCAN+rVV10": -0.1, "RPBE": 0.94}}, "agreement_of_the_functionals": {"spread_of_the_barrier": "0.32 eV, or 18% of HSE06's barrier"}, "paths": {"HSE06": {"distance_along_it_angstrom": [0.0, 1.98, 4.14, 5.36, 6.87, 7.98, 9.63], "uncorrected_energy_eV": [0.0, 0.36, 1.78, 1.71, 1.16, 1.08, 1.12], "lengths_angstrom": {"Ga136–O153": [3.08, 2.75, 2.57, 2.61, 2.61, 2.39, 2.19], "Ga137–O267": [3.35, 3.01, 2.12, 2.08, 2.07, 2.04, 2.1], "Ga138–O267": [3.56, 3.12, 2.67, 2.57, 2.66, 2.81, 2.2], "Ga141–H155": [1.53, 1.53, 1.53, 1.61, 2.34, 2.85, 2.58], "H155–H269": [4.88, 4.36, 3.09, 1.6, 0.77, 0.77, 0.75], "O267–H269": [0.98, 0.98, 2.26, 3.09, 2.62, 2.2, 2.47]}}, "r²SCAN": {"distance_along_it_angstrom": [0.0, 1.35, 2.97, 4.56, 5.62, 6.69, 8.04], "uncorrected_energy_eV": [0.0, 0.19, 0.62, 1.51, 1.56, 1.1, 1.02], "lengths_angstrom": {"Ga136–O153": [3.07, 2.89, 2.5, 2.32, 2.32, 2.32, 2.18], "Ga137–O267": [3.32, 3.2, 2.69, 2.07, 2.06, 2.03, 2.11], "Ga138–O267": [3.54, 3.33, 2.92, 2.69, 2.53, 2.62, 2.21], "Ga141–H155": [1.52, 1.52, 1.53, 1.53, 1.56, 2.03, 2.58], "H155–H269": [4.88, 4.55, 4.17, 3.09, 1.86, 0.83, 0.75], "O267–H269": [0.99, 0.97, 1.0, 2.35, 2.94, 3.01, 2.48]}}}, "hydrogen's_vibrations_in_r²SCAN": {"moving_atoms_with_all_others_held": ["H155", "H269"], "harmonic_modes_per_cm": {"start": [597, 695, 769, 1189, 2122, 3220], "top": ["424i", 461, 538, 692, 968, 1860], "end": [315, 400, 499, 554, 636, 4194]}, "zero_point_energy_to_add_eV": {"barrier": {"H": -0.252, "D": -0.179}, "reverse_barrier": {"H": -0.129, "D": -0.091}, "reaction_energy": {"H": -0.124, "D": -0.087}}}, "rates": {"about": "Estimates as (kT/h) exp(−barrier/kT), with any zero-point term above, and with no entropy or tunnelling. They are for atoms that already lie as at that end, so the supply of a reactant isn't in them. A barrier under 0.15 eV has none, nor has a path with no top between its ends, or an end that is held or that lies over a dip. The isotope ratio is from the harmonic partition functions of the modes above. An error of 0.1 eV is a factor of 18 at 125 °C, and of 6 at 400 °C.", "forward at 125 °C": {"log10_per_second": {"HSE06": -6.4, "HISS": -7.6, "LC-ωPBE": -7.1, "r²SCAN": -3.6, "r²SCAN+rVV10": -3.5, "RPBE": -4.0}, "spread_in_decades": 4.1, "rate_over_that_with_D_for_every_moving_H": 7.7}, "forward at 400 °C": {"log10_per_second": {"HSE06": 1.7, "HISS": 1.0, "LC-ωPBE": 1.3, "r²SCAN": 3.4, "r²SCAN+rVV10": 3.4, "RPBE": 3.1}, "spread_in_decades": 2.4, "rate_over_that_with_D_for_every_moving_H": 3.2}}, "electrons_in_HSE06": {"gap of GaN, eV": 3.21, "start": {"iao_charges": {"O267": -0.65, "H268": 0.41, "H269": 0.41, "Ga138": 0.59}, "hirshfeld_spins": {"Ga138": 0.51}, "localised orbitals over the valence edge of GaN": [{"eV": 2.2, "spin": "up", "filling": 1.0, "largest_shares": {"Ga138": 0.48, "N122": 0.08, "N125": 0.08, "N124": 0.07}}, {"eV": 4.39, "spin": "down", "filling": 0.0, "largest_shares": {"Ga138": 0.25, "N122": 0.04, "N125": 0.04, "N124": 0.04}}]}, "top": {"iao_charges": {"O267": -0.69, "H268": 0.41, "H269": 0.12, "Ga138": 0.8}, "hirshfeld_spins": {"H269": 0.41, "Ga138": 0.15, "O267": 0.12, "N125": 0.09}, "localised orbitals over the valence edge of GaN": [{"eV": 1.38, "spin": "down", "filling": 0.0, "largest_shares": {"H269": 0.47, "O267": 0.1, "Ga138": 0.09, "N125": 0.09}}]}, "end": {"iao_charges": {"O267": -0.7, "H268": 0.4, "H269": 0.0, "Ga138": 0.94}, "hirshfeld_spins": {"Ga141": 0.51}}}, "ends_in_HSE06": {"start": [{"atom": "O267", "bonds_angstrom": {"H269": 0.982, "H268": 0.993, "Ga136": 1.961}, "bond_angles_degrees": [103.2, 109.3, 129.0]}, {"atom": "H268", "bonds_angstrom": {"O267": 0.993}}, {"atom": "H269", "bonds_angstrom": {"O267": 0.982}}, {"atom": "Ga138", "bonds_angstrom": {"N125": 1.961, "N124": 1.981, "N122": 1.99}, "bond_angles_degrees": [105.1, 105.7, 109.4]}], "end": [{"atom": "O267", "bonds_angstrom": {"H268": 0.97, "Ga137": 2.1, "Ga136": 2.145, "Ga138": 2.198}, "bond_angles_degrees": [86.4, 91.6, 93.0, 118.6, 121.1, 133.8]}, {"atom": "H268", "bonds_angstrom": {"O267": 0.97}}, {"atom": "H269", "bonds_angstrom": {"H155": 0.753}}, {"atom": "Ga138", "bonds_angstrom": {"N124": 1.898, "N122": 1.906, "N125": 1.948, "O267": 2.198}, "bond_angles_degrees": [79.7, 84.2, 106.6, 114.6, 117.9, 152.7]}]}, "near_atoms_in_HSE06_angstrom": {"start": {"H269": [-1.7, -1.81, 0.94], "Ga138": [0.06, 0.05, -1.53], "O267": [-1.71, -2.49, 0.23], "O266": [0.67, -1.11, 1.92], "O259": [-0.06, 1.42, 1.92], "H268": [-2.29, -3.24, 0.5], "Si198": [-0.35, -0.04, 2.56], "N125": [0.53, 1.82, -2.24], "O151": [2.13, -1.99, -0.14], "N122": [-1.75, -0.46, -2.17], "N124": [1.29, -1.23, -2.4], "O226": [-1.85, -0.69, 2.29], "H155": [-1.05, 2.92, -0.04], "Si191": [2.14, -1.63, 1.46], "Ga137": [1.04, -2.95, -1.63], "Ga143": [2.2, 2.29, -1.36], "Ga141": [-0.82, 3.03, -1.55], "Ga140": [3.01, -0.87, -1.61], "Ga136": [-2.1, -2.27, -1.68], "Ga148": [-3.08, 0.88, -1.71], "O152": [-3.58, 2.03, -0.23], "Si189": [-3.46, -0.88, 2.62], "O242": [-4.11, 0.21, 1.66], "N121": [-0.75, -3.6, -2.12], "Ga110": [0.51, 1.8, -4.16], "Ga107": [-1.71, -0.49, -4.17], "N93": [0.03, 0.04, -4.85], "O228": [-3.83, -2.4, 2.16], "O153": [-3.7, -4.14, 0.17], "Si185": [-4.72, -3.22, 1.06], "Ga142": [-1.18, -5.43, -1.46], "O154": [-1.41, 5.7, 0.31], "Ga150": [-4.23, -4.58, -1.56]}, "top, those over 0.1 Å from the start": {"H269": [0.0, 0.0, 0.0], "Ga138": [-0.06, -0.04, -1.77], "O267": [-0.7, -2.13, -0.24], "H268": [-0.74, -2.18, 0.72], "Si198": [-0.29, 0.01, 2.62], "O151": [2.19, -1.88, -0.09], "N122": [-1.86, -0.53, -2.19], "N124": [1.22, -1.29, -2.36], "O226": [-1.78, -0.59, 2.41], "Si191": [2.22, -1.56, 1.51], "Ga137": [0.8, -2.96, -1.49], "Ga136": [-2.16, -2.42, -1.58], "N121": [-0.87, -3.72, -2.23], "Ga107": [-1.81, -0.55, -4.2], "O228": [-3.67, -2.38, 2.14], "O153": [-3.48, -3.96, 0.0], "Si185": [-4.51, -3.18, 1.0], "O154": [-1.27, 5.73, 0.28]}, "end, those over 0.1 Å from the start": {"H269": [-1.5, 0.36, 0.2], "Ga138": [-0.13, -0.18, -1.74], "O267": [-0.55, -1.85, -0.37], "O266": [0.73, -1.01, 1.93], "O259": [0.02, 1.52, 2.05], "H268": [-0.38, -1.77, 0.58], "Si198": [-0.25, 0.06, 2.67], "N125": [0.42, 1.65, -2.12], "O151": [2.23, -1.82, -0.09], "N122": [-1.93, -0.58, -2.22], "O226": [-1.75, -0.52, 2.48], "H155": [-1.3, 1.08, 0.21], "Si191": [2.24, -1.5, 1.5], "Ga137": [0.8, -2.96, -1.54], "Ga141": [-0.91, 2.98, -1.51], "Ga136": [-2.24, -2.46, -1.53], "Ga148": [-3.18, 0.83, -1.76], "Si189": [-3.34, -0.8, 2.66], "O242": [-4.04, 0.28, 1.68], "N121": [-0.91, -3.71, -2.2], "Ga110": [0.42, 1.72, -4.11], "Ga107": [-1.84, -0.58, -4.2], "N93": [-0.07, -0.03, -4.82], "O228": [-3.63, -2.31, 2.15], "O153": [-3.31, -3.73, -0.1], "Si185": [-4.41, -3.07, 0.95], "O154": [-1.25, 5.78, 0.29]}}, "other_routes_in_r²SCAN": ["Its top lies 0.04 eV under the given one's.", "Its top lies 0.04 eV under the given one's."], "run_times": ["r²SCAN relaxation in our DFT code (266 atoms): 59 s on 16 vCPUs (AMD EPYC).", "r²SCAN single point with a search for lower states in our DFT code, 5 runs (265 to 268 atoms): 203 to 377 s each on 16 vCPUs (AMD EPYC, Intel Xeon).", "sketches of the reaction's routes from a model of springs: 7 s on 2 vCPUs (AMD EPYC).", "searches for saddles and their ends with a learned potential, and not DFT (268 atoms): 134 s on one shared H100.", "r²SCAN single point in our DFT code, 4 runs (268 atoms): 95 to 265 s each on 16 vCPUs (AMD EPYC, Intel Xeon).", "r²SCAN relaxation of a reaction's end in our DFT code, 9 runs (265 to 268 atoms): 158 to 601 s each on 16 vCPUs (AMD EPYC, Intel Xeon).", "r²SCAN elastic band in our DFT code, 3 runs (268 atoms): 1,575 to 3,839 s each on 32 vCPUs (AMD EPYC, Intel Xeon).", "HSE06 relaxation in our DFT code (266 atoms): 371 s on 16 vCPUs (AMD EPYC).", "HSE06 single point with a search for lower states in our DFT code, 5 runs (265 to 268 atoms): 35 to 52 s each on one H200.", "HSE06 relaxation of a reaction's end in our DFT code, 3 runs (265 to 268 atoms): 20 to 25 s each on one H200.", "HSE06 elastic band in our DFT code (268 atoms): 379 s on one H200.", "HISS single point with a search for lower states in our DFT code, 5 runs (265 to 268 atoms): 50 to 93 s each on one H200.", "RPBE single point with a search for lower states in our DFT code, 5 runs (265 to 268 atoms): 166 to 342 s each on 16 vCPUs (AMD EPYC, Intel Xeon).", "r²SCAN+rVV10 single point with a search for lower states in our DFT code, 5 runs (265 to 268 atoms): 204 to 901 s each on 16 vCPUs (AMD EPYC, Intel Xeon).", "LC-ωPBE single point with a search for lower states in our DFT code, 5 runs (265 to 268 atoms): 81 to 95 s each on one H200.", "r²SCAN displacements of hydrogen in our DFT code, 3 runs (268 atoms): 958 to 1,348 s each on 16 vCPUs (Intel Xeon)."]}